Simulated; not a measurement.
{"formula": "BaCu5Au7", "space_group": "Imm2", "property": "orbital make-up of the electronic states", "method": {"name": "r²SCAN, with Löwdin's projections of the states", "program": "our DFT code", "known_error": "In our tests on 61 crystals, our DFT code and VASP agreed within 0.05 eV on a centre and 1 point on a share nine times in ten, but another choice of orbitals often changes a share by 10 to 60% of itself, and typically moves a centre by 0.1 eV, or by 0.3 for an early metal's d and 0.7 for a metal's p."}, "notes": ["Our DFT code projects the states on free atoms' orbitals, made orthogonal by Löwdin's method, and our own script averages over energy, so counts and shares are approximate.", "A shell's centre is the mean energy of the middle 80% of its filled states, over all its element's atoms, and its marks are the means around their 10% and 90% points. Its count includes its share of the bonds, so a formally empty shell has one too.", "Energies are from the Fermi level, and states are counted down to −12 eV, or −17 for Ba 5p. A shell may have gaps between its marks, so its centre is a mean and needn't be a level. Weight in a distant band can pull a mark far out, and the centre too.", "Densities of states are of both spins, and are converged to about 5%, except beside narrow peaks and in dips. Those at the Fermi level are averaged over about 0.1 eV, so beside a steep edge they take in its tail.", "The empty d shell of Ba is projected on for the shares, and not for the counts.", "The d shell of Ba is wide enough to take in part of the neighbours' states, so its weight at the Fermi level can be too high.", "These states are calculated without spin–orbit coupling, which would split Au 5d and Ba 5p."], "caution": "Some of these results are doubtful; see the notes after them.", "structure": {"cell": {"a": 5.287, "b": 9.133, "c": 9.15}, "sites": [["Ba", "2a", 0, 0, 0], ["Cu", "2b", 0, 0.5, 0.259], ["Cu", "8e", 0.248, 0.255, 0.2481], ["Au", "2a", 0, 0, 0.3462], ["Au", "2a", 0, 0, 0.6596], ["Au", "2b", 0, 0.5, 0.7266], ["Au", "4d", 0, 0.2813, 0.4947], ["Au", "4d", 0, 0.3468, 0.0038]], "relaxed_in": "r²SCAN", "starting_structure": "a calculated one from the Alexandria database"}, "values": {"filled_shells": {"Ba 5p": {"electrons_per_atom": 6.0, "centre_eV": -13.12, "lower_mark_eV": -13.2, "upper_mark_eV": -11.2}, "Cu 3d": {"electrons_per_atom": 9.8, "centre_eV": -2.55, "lower_mark_eV": -4.2, "upper_mark_eV": -1.8}, "Au 5d": {"electrons_per_atom": 9.8, "centre_eV": -4.47, "lower_mark_eV": -6.1, "upper_mark_eV": -2.4}}, "states_at_the_fermi_level_per_eV_per_atom": 0.22, "mean_states_per_eV_per_atom_in_ranges_from_the_fermi_level": {"−1.5 to 0 eV": 0.33, "−0.3 to 0 eV": 0.26, "0 to 0.3 eV": 0.25, "0 to 1.5 eV": 0.28}, "shares_at_the_fermi_level_percent": {"Au 5d": 14, "Cu 3d": 14, "Ba 5d": 10, "the rest": 63}, "states_at_the_fermi_level_per_eV_per_atom_of_its_element": {"Ba 5d": 0.28, "Cu 3d": 0.078, "Au 5d": 0.058}}, "ground_state": {"method": "r²SCAN", "program": "our DFT code", "energy_above_hull_meV_per_atom": 65, "magnetic_order": "none"}, "notes_on_the_results": {"notes": ["Within 1.5 eV of the Fermi level the density of states, per eV and atom and averaged over about 0.1 eV, is highest (0.58) at the lower end of that range. Within 1.5 eV of the Fermi level it is lowest (0.22) at −0.05 eV.", "The rest of the states lies in shells that aren't named, such as most elements' outer s, or in no orbital, as between the atoms. At the Fermi level it is so large that the named shells are a poor description. Most metals' empty p shells aren't projected on, so their neighbours' counts and shares take in part of that weight."]}, "run_times": {"this_property": ["Our DFT code, r²SCAN single point with density of states, 2 runs (13 atoms, 8×8×8 k-mesh, 14×14×14 k-mesh for the density of states): 5.0 to 7.3 min each on 16 vCPUs (Intel Xeon).", "Of these, the runs added for the analysis of the shells (methods run: r²SCAN) used 81 vCPU-minutes.", "Of these, the runs added for the analysis of the Fermi level (methods run: r²SCAN) used 1.9 vCPU-hours.", "A calculation may also rest on runs that weren't added for it."]}}